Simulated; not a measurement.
{"formula": "CaSc2Pd4Ga", "space_group": "R-3m", "property": "electric field gradients and quadrupole couplings", "method": {"name": "r²SCAN", "program": "our DFT code", "known_error": "In our tests on 74 crystals, 83 quadrupole couplings of various elements lay typically 10% from the measured ones, and within 25% four times in five, though small ones can be far off."}, "notes": ["The gradients are for atoms at rest. Vzz is the tensor's principal value of largest size. A coupling is the size of eQVzz/h, for the isotope's tabulated quadrupole moment Q (Stone, IAEA, INDC(NDS)-0833, 2021). A site's number counts its element's sites in the structure's order."], "caution": "Some of these results are doubtful; see the notes after them.", "structure": {"cell": {"a": 4.61, "c": 23.497}, "sites": [["Ca", "3a", 0, 0, 0], ["Sc", "6c", 0, 0, 0.2414], ["Pd", "6c", 0, 0, 0.128], ["Pd", "6c", 0, 0, 0.3912], ["Ga", "3b", 0, 0, 0.5]], "relaxed_in": "r²SCAN", "starting_structure": "a calculated one from the Alexandria database"}, "values": {"sites": {"Ca": {"Vzz_1e21_V_per_m2": 0.02}, "Sc": {"Vzz_1e21_V_per_m2": 2.8, "asymmetry": 0.0, "isotope": "45Sc", "quadrupole_coupling_size_MHz": 14.9, "highest_NQR_line_MHz": 3.19}, "Pd1": {"Vzz_1e21_V_per_m2": 8.6, "asymmetry": 0.0, "isotope": "105Pd", "quadrupole_coupling_size_MHz": 137, "highest_NQR_line_MHz": 41.2}, "Pd2": {"Vzz_1e21_V_per_m2": -4.82, "asymmetry": 0.0, "isotope": "105Pd", "quadrupole_coupling_size_MHz": 77.0, "highest_NQR_line_MHz": 23.1}, "Ga": {"Vzz_1e21_V_per_m2": -3.22, "asymmetry": 0.0, "Vzz_axis": "along c (towards a neighbouring Pd)", "isotope": "69Ga", "quadrupole_coupling_size_MHz": 13.3, "highest_NQR_line_MHz": 6.65}}}, "ground_state": {"method": "r²SCAN", "program": "our DFT code", "energy_above_hull_meV_per_atom": 99, "magnetic_order": "none"}, "notes_on_the_results": {"notes": ["By Löwdin's projections, Ga's p orbital along the axis of Vzz holds 0.88 electrons, and the two across it 0.89 each on average. These counts move charge from anions to cations, so they compare only between sites with like neighbours, and to about 0.03 electron. In our tests an imbalance of under 0.2 electron followed the gradient poorly.", "The gradient at Pd1 and Pd2 is what is left of large parts that cancel. In our repeats of gradients over 0.3 × 10²¹ V/m² that passed our other checks, our DFT code's and VASP's sizes differed by over a quarter at 3 of 36 sites of Pd and 12 of 55 of Pt.", "At Ca, Sc, Pd1 and Pd2, a coarser mesh of k-points may change the gradient by up to a quarter, or by 0.04 × 10²¹ V/m² where it is small.", "At Ca the asymmetry comes out as 0.00, and 43Ca's coupling and highest NQR line as 0.02 and 0.004 MHz. Only Vzz is given as a value, and it shows only that the gradient is near zero, since in a metal so small a one may be mostly the k-mesh's noise."]}, "run_times": {"this_property": ["Our DFT code, r²SCAN single point with electric field gradients (8 atoms, 2,916 k-points): 19 s on 16 vCPUs (Intel Xeon).", "Our DFT code, r²SCAN single point with electric field gradients (8 atoms, 1,372 k-points): 20 s on 4 vCPUs (AMD EPYC).", "Our DFT code, r²SCAN single point (8 atoms, 784 k-points): 20 s on 4 vCPUs (AMD EPYC).", "Together these used 7.7 vCPU-minutes."]}}